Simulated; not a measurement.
{"property": "core-level binding energies and their shifts (XPS)", "surface": "α-cristobalite SiO₂(101) with 4.9 single silanols per nm²", "species": "What this step leaves on the surface.", "step": "Co-reactant's ligand exchange, on α-cristobalite SiO₂(101) with 4.9 single silanols per nm²: first AlEt₃ monomer binds at O–H and loses Et as C₂H₆; and in this step NH₃ replaces the grafted group's Et with NH₂, releasing C₂H₆", "equation": "O–AlEt₂* + NH₃ → O–AlEt(NH₂)* + C₂H₆", "notation": "A star marks what is bound to the surface. The atoms before a grafted atom count the surface's hydrogens that its ligands have taken, and it may be bonded to more. Et is ethyl.", "molecules": ["AlEt₃, triethylaluminium", "NH₃, ammonia", "C₂H₆, ethane"], "structure_from": "r²SCAN+rVV10 in our DFT code relaxed it, after a search with a learned potential. In that functional the step's energy is -1.33 eV, where a negative one is downhill. That doesn't show that the step occurs, and the product may have lower forms.", "series": ["Core levels after a step on several surfaces: first AlEt₃ monomer binds at X–H and loses Et as C₂H₆; and in this step NH₃ replaces the grafted group's Et with NH₂, releasing C₂H₆, changing the surface", "Core levels after a step on α-cristobalite SiO₂(101) with 4.9 single silanols per nm²: first MEt₃ binds at O–H and loses Et as C₂H₆; and in this step NH₃ replaces the grafted group's Et with NH₂, releasing C₂H₆, changing the central atom M", "Core levels after a step on α-cristobalite SiO₂(101) with 4.9 single silanols per nm²: first AlL₃ binds at O–H and loses L as HL; and in this step NH₃ replaces the grafted group's L with NH₂, releasing HL, changing the ligand L", "Core levels after a step on α-cristobalite SiO₂(101) with 4.9 single silanols per nm²: first AlEt₃ monomer binds at O–H and loses Et as C₂H₆; and in this step HY replaces the grafted group's Et with Y, releasing C₂H₆, changing the molecule HY"], "slab": "The slab was cut from the bulk crystal, with two sheets of tetrahedra. Its lowest layers are held at the bulk's places, and their cut bonds are capped with H. Its top was annealed with the learned potential PET-MAD-S 1.6, and r²SCAN+rVV10 then chose among several forms. Here its cell has 64 O, 32 Si, 22 H, Al, 2 C and N in all, on 1.63 nm², which makes 0.61 of the added species per nm².", "definition": "A binding energy is the energy that takes one electron out of that atom's core shell, with the other electrons relaxed and the nuclei held, as in the main line of an X-ray photoelectron spectrum (XPS). It counts from the clean face's vacuum level, with the substrate's own lines held where they are on the clean face, as spectra are aligned in practice. A measured spectrum counts from the sample's Fermi level, and so lies several eV lower, so it's the distances between the lines here, the substrate's included, that compare with one. A shift is this line less the other, so that a positive one is a higher binding energy. Its initial-state part is the change in the depth of the shell's Kohn–Sham level without a hole, and its final-state part is the rest, which is negative where the hole is better screened. Satellites, multiplets and vibrations are left out.", "method": "Plane-wave PAW DFT in VASP 6.6.1, in r²SCAN, HSE06 and PBEsol, all on that one structure, with a cutoff of 450 eV, real-space projectors, Gaussian smearing of 0.05 eV, the Γ point, and the Coulomb kernel cut off across the vacuum. The PAW files are O, Si_GW, H, Al_GW, C and N_GW. Each energy is the difference of two self-consistent total energies, with and without the hole (ΔSCF). The hole is spherical and has no spin, and the rest of the core is frozen. The runs have no spin. The electron leaves the slab. Our own classical correction turns the thin slab, with a hole in every cell, into a thick solid with one hole. It treats the hole as a charge in a layered dielectric (after Komsa and Pasquarello, Phys. Rev. Lett. 110, 095505, 2013), whose permittivity is the slab's own answer to a field in r²SCAN. With a hole the bands' fillings are held, with few or no empty bands, so VASP's warnings of too few bands and of their order are expected. The energy is minimised until a step gains under 3 meV, or for at most 16 steps (twice, if those still gain over 30), in PBEsol from the ground state's orbitals, and then in each other functional from the last one's. That aims at the state which grows out of the ground state, though where the hole pulls an empty level down, electrons can drift into it. Charges are Bader's, from critic2, and count the hole's own. They're only a rough guide to a shift, since a hole makes its atom's basin swell, and the border between two atoms of one element moves easily. So a species' gain of Bader electrons overstates what the hole draws from the slab, most of all where its atom is bonded to the surface. A bond here is a distance within about 0.4 Å of the sum of two covalent radii. For H that is 0.3 Å, so a line's fragment may be named without an H that bridges to the surface.", "scale": "The calculation gives only differences, so each functional is made to match one measured line of each element, which no shift depends on: Al 2p3/2 at 72.7 eV from the Fermi level in aluminium (as given by Preobrajenski et al., 2021), with HSE06 made to match r²SCAN on AlCl3 gas instead; N 1s at 405.52 eV in NH3 gas (as given by Jana and Herbert, 2023); C 1s at 290.84 eV in CH4 gas (as given by Wang and Chong, 2025); O 1s at 539.9 eV in H2O gas (as given by Ozaki et al., 2016); Si 2p3/2 at 107.1 eV in SiH4 gas (our estimate from the 107.3 eV that Ozaki et al., 2016 give for Si 2p, which we take for the doublet's centre). ", "known_errors": "Our lab check was on OH, water and small molecules on oxides, half of them on TiO₂. r²SCAN missed 14 measured shifts between two lines of one element in one sample by 0.30 eV on average, or 11% of their mean size (HSE06 by 0.31 eV and PBEsol by 0.29 eV), and by 1.1 at most, and had the right sign in 14 of the 14 of 0.2 eV or more. It missed 4 distances between lines of unlike elements by 0.34 eV on average, or 0.16% (HSE06 by 0.26 eV and PBEsol by 0.53 eV), and by 0.5 at most. That met our own marks. It had no case like this one, with such a species on this sort of substrate, so these values' errors may be larger. The scale of Al is set in a metallic crystal, and carries over to other materials less well. On such scales r²SCAN's binding energies of gases were off from measurements by -0.1 to +0.1 eV for Sn, -1.2 to -0.3 eV for Ti, -1.1 to -0.3 eV for Cr, +0.3 to +0.4 eV for Fe and +0.2 to +0.9 eV for Co (at most 0.3%), and no other element was tested. A distance between such a line and another element's has that error too, and shifts between like compounds should be surer. On the molecules by which we chose the PAW files, r²SCAN's shifts differed on average from those of all-electron PySCF, whose whole core relaxes, by 0.15 eV for Al (6%; 6 molecules; 0.09 eV in the final-state part alone), 0.04 eV for N (1%; 8 molecules; 0.02 eV in the final-state part alone), 0.05 eV for C (1%; 10 molecules; 0.03 eV in the final-state part alone), 0.03 eV for O (2%; 8 molecules; 0.05 eV in the final-state part alone) and 0.18 eV for Si (7%; 6 molecules; 0.11 eV in the final-state part alone). In tests on a few insulators and semiconductors, a line moved by 0.03 eV on average and 0.16 at most with the holes twice as far apart, at the same coverage (21 holes, in PBEsol); by 0.03 eV on average and 0.10 at most with a thicker slab (9 holes, in PBEsol); by 0.01 eV on average and 0.08 at most with a finer k-mesh (15 holes, in PBEsol); by 0.03 eV on average and 0.13 at most with a cutoff of 600 eV and exact projectors (9 holes, in r²SCAN). Between our thin slabs of one compound, the distance of the substrate's own lines from each other varies by up to about 0.4 eV (0.7 in SrTiO₃). No shift of a surface species from a free molecule was checked against measurements, and such a one also has the error of the face's vacuum level. The lines are for this coverage, and include the field of the species in the other cells. In three PBEsol tests outside metals, a quarter of the coverage moved a line by 0.14 to 0.37 eV, or 14 to 27% of the species' change to the vacuum level. A line also depends on its structure: bonds 0.02 Å shorter moved one molecule's Hf 4f by 0.22 eV.", "substrate": {"about": "Its own lines are of a hole on one atom near the clean slab's middle, which is only 4 Å under its outermost atoms, moved by their initial-state shifts to the mean of that element's atoms there.", "binding_energy_eV": {"Si 2p3/2": {"r²SCAN": 108.64, "HSE06": 108.69, "PBEsol": 108.4}, "O 1s": {"r²SCAN": 537.97, "HSE06": 537.95, "PBEsol": 537.94}}, "electronic_permittivity_in_the_slab's_middle_in_r²SCAN": 2.2, "change_of_the_vacuum_level_from_the_clean_face's_in_r²SCAN_eV": -0.18}, "lines": [{"line": "Al 2p3/2", "atom": "Al1", "which_is": "Al in C2H7AlN, bonded to N and C, and to 2 O of the surface", "atoms_like_it_with_itself": 1, "bond_lengths_ang": {"N": [1.85], "C": [1.95], "surface O": [1.73, 1.99]}, "height_over_the_clean_face's_outermost_heavy_atom_ang": 0.9, "binding_energy_eV": {"r²SCAN": 79.34, "HSE06": 79.31, "PBEsol": 79.2}, "shifts": [{"from": "free AlEt3's Al bonded to 3 C", "eV": {"r²SCAN": 0.44, "HSE06": 0.43, "PBEsol": 0.32}, "initial-state_part_in_r²SCAN_eV": 0.83, "final-state_part_in_r²SCAN_eV": -0.39}], "in_r²SCAN": {"bader_charge_without_and_with_the_hole_e": [2.4, 2.69], "species'_gain_of_bader_electrons_with_the_hole": 0.25, "correction_for_the_hole's_images_already_included_eV": 2.16}}, {"line": "N 1s", "atom": "N2", "which_is": "N in C2H7AlN, bonded to 2 H and Al", "atoms_like_it_with_itself": 1, "bond_lengths_ang": {"H": [1.01, 1.01], "Al": [1.85]}, "hydrogen_bonds": ["accepted from O, 1.62 Å from the H"], "height_over_the_clean_face's_outermost_heavy_atom_ang": 1.3, "binding_energy_eV": {"r²SCAN": 403.89, "HSE06": 403.9, "PBEsol": 403.93}, "shifts": [{"from": "free NH3's N bonded to 3 H", "eV": {"r²SCAN": -1.63, "HSE06": -1.62, "PBEsol": -1.59}, "initial-state_part_in_r²SCAN_eV": 0.13, "final-state_part_in_r²SCAN_eV": -1.76}], "in_r²SCAN": {"bader_charge_without_and_with_the_hole_e": [-1.57, -1.36], "species'_gain_of_bader_electrons_with_the_hole": 0.14, "correction_for_the_hole's_images_already_included_eV": 2.19}}, {"line": "C 1s", "atom": "C3", "which_is": "C in C2H7AlN, bonded to 2 H, C and Al", "atoms_like_it_with_itself": 1, "bond_lengths_ang": {"H": [1.1, 1.1], "C": [1.54], "Al": [1.95]}, "height_over_the_clean_face's_outermost_heavy_atom_ang": 2.2, "binding_energy_eV": {"r²SCAN": 288.98, "HSE06": 289.04, "PBEsol": 289.11}, "shifts": [{"from": "free AlEt3's C bonded to 2 H, C and Al", "eV": {"r²SCAN": -0.38, "HSE06": -0.36, "PBEsol": -0.37}, "initial-state_part_in_r²SCAN_eV": 0.05, "final-state_part_in_r²SCAN_eV": -0.43}], "in_r²SCAN": {"bader_charge_without_and_with_the_hole_e": [-0.66, -1.31], "species'_gain_of_bader_electrons_with_the_hole": 0.09, "correction_for_the_hole's_images_already_included_eV": 2.28}}, {"line": "C 1s", "atom": "C4", "which_is": "C in C2H7AlN, bonded to 3 H and C", "atoms_like_it_with_itself": 1, "bond_lengths_ang": {"H": [1.09, 1.09, 1.09], "C": [1.54]}, "height_over_the_clean_face's_outermost_heavy_atom_ang": 1.8, "binding_energy_eV": {"r²SCAN": 289.75, "HSE06": 289.77, "PBEsol": 289.76}, "shifts": [{"from": "free AlEt3's C bonded to 3 H and C", "eV": {"r²SCAN": -0.6, "HSE06": -0.58, "PBEsol": -0.61}, "initial-state_part_in_r²SCAN_eV": -0.01, "final-state_part_in_r²SCAN_eV": -0.59}], "in_r²SCAN": {"bader_charge_without_and_with_the_hole_e": [0.05, -1.07], "species'_gain_of_bader_electrons_with_the_hole": 0.06, "correction_for_the_hole's_images_already_included_eV": 2.26}}, {"line": "O 1s", "atom": "O5", "which_is": "surface O bonded to H and Si, and to Al of the species", "atoms_like_it_with_itself": 1, "bond_lengths_ang": {"H": [0.97], "Si": [1.69], "species Al": [1.99]}, "height_over_the_clean_face's_outermost_heavy_atom_ang": -0.1, "binding_energy_eV": {"r²SCAN": 540.03, "HSE06": 540.02, "PBEsol": 539.91}, "shifts": [{"from": "the substrate's own line", "eV": {"r²SCAN": 2.06, "HSE06": 2.07, "PBEsol": 1.96}, "initial-state_part_in_r²SCAN_eV": 1.75, "final-state_part_in_r²SCAN_eV": 0.31}], "in_r²SCAN": {"bader_charge_without_and_with_the_hole_e": [-1.53, -0.98], "correction_for_the_hole's_images_already_included_eV": 2.05}}, {"line": "O 1s", "atom": "O6", "which_is": "surface O bonded to Si, and to Al of the species", "atoms_like_it_with_itself": 1, "bond_lengths_ang": {"Si": [1.58], "species Al": [1.73]}, "height_over_the_clean_face's_outermost_heavy_atom_ang": -0.3, "binding_energy_eV": {"r²SCAN": 536.67, "HSE06": 536.61, "PBEsol": 536.68}, "shifts": [{"from": "the substrate's own line", "eV": {"r²SCAN": -1.31, "HSE06": -1.34, "PBEsol": -1.26}, "initial-state_part_in_r²SCAN_eV": -1.2, "final-state_part_in_r²SCAN_eV": -0.11}], "in_r²SCAN": {"bader_charge_without_and_with_the_hole_e": [-1.63, -0.89], "correction_for_the_hole's_images_already_included_eV": 2.04}}], "agreement_of_the_functionals": {"shifts_whose_sign_they_agree_on": 6, "shifts_whose_sign_they_disagree_on": 0, "their_mean_span": "0.07 eV, or 6% of the shifts' mean size"}, "clean_face's_top_atoms'_binding_energies_in_r²SCAN_eV": ["O bonded to H and Si, 0.3 Å deep: 538.52", "O bonded to 2 Si, 1.3 Å deep: 538.13", "O bonded to 2 Si, 1.9 Å deep: 538.04", "O bonded to 2 Si, 2.9 Å deep: 537.98"], "structure": {"about": "In Å, with z along the outward normal. The atoms with lines are numbered, and the rest of the species and the slab's nearest atoms follow.", "cell_ang": [[12.857, 0.0, 0.0], [-2.052, 12.692, 0.0], [0.0, 0.0, 22.0]], "atoms": ["Al1 0.00 0.00 0.00", "N2 0.00 1.80 0.42", "C3 0.11 -1.37 1.39", "C4 -0.47 -2.73 0.96", "O5 1.74 -0.17 -0.93", "O6 -1.21 -0.34 -1.20", "H -0.43 -3.47 1.76", "H -1.51 -2.64 0.64", "H 0.08 -3.15 0.12", "H 1.14 -1.50 1.73", "H -0.43 -1.01 2.28", "H 0.78 2.36 0.10", "H -0.09 2.00 1.41", "H 2.11 -1.07 -0.83", "Si -1.58 -0.97 -2.61", "H -1.21 2.59 -0.31", "Si 2.17 0.63 -2.36", "O 0.86 1.50 -2.64", "O -1.14 0.10 -3.77", "O 2.41 -0.53 -3.45", "O -0.75 -2.35 -2.84", "O -1.92 3.14 -0.81", "O 2.39 -3.39 -1.20", "O -3.13 -1.38 -2.82", "O 3.46 1.58 -2.17", "Si -0.35 1.50 -3.75", "O 0.59 -4.53 -2.84", "H 3.28 -3.47 -0.85", "O -1.95 -4.68 -2.17", "Si -0.88 -3.92 -3.13", "O -0.28 4.83 -2.14", "Si 2.13 -4.15 -2.63"]}, "run_times": ["the ground state of a slab in VASP, in PBEsol and then r²SCAN and then HSE06, with its answer to a field (122 atoms): 1,118 s on 16 vCPUs (AMD EPYC).", "a core hole of a slab in VASP, in PBEsol and then r²SCAN and then HSE06, 6 runs (122 atoms): 615 to 831 s each on 16 vCPUs (AMD EPYC, Intel Xeon)."]}